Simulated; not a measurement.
{"formula": "CePt3Al5", "space_group": "Pnma", "property": "a calculation that gave no result", "of": {"calculation": "Bader's analysis"}, "method": {"name": "Bader's analysis, for the crystal as relaxed in r²SCAN", "program": "dft"}, "notes": ["The remaining notes are on the crystal's structure and ground state.", "r²SCAN leaves the 4f electron of trivalent Ce at the Fermi level, which can make an insulator a metal. A partly filled 4f shell has several states in r²SCAN, and a calculation can end in one that is up to 0.1 eV per atom above the lowest.", "r²SCAN can give a metal moments that are too large, or that the real one lacks, and can choose the wrong order."], "caution": "The crystal's structure or ground state is in some doubt; see the notes after the results.", "structure": {"cell": {"a": 20.651, "b": 4.142, "c": 7.32}, "sites": [["Ce", "4c", 0.1401, 0.25, 0.1173], ["Pt", "4c", 0.2379, 0.25, 0.6187], ["Pt", "4c", 0.4157, 0.25, 0.9214], ["Pt", "4c", 0.4279, 0.25, 0.3377], ["Al", "4c", 0.0171, 0.25, 0.3872], ["Al", "4c", 0.1173, 0.25, 0.6443], ["Al", "4c", 0.2914, 0.25, 0.9276], ["Al", "4c", 0.2996, 0.25, 0.3126], ["Al", "4c", 0.4927, 0.25, 0.6319]], "relaxed_in": "r²SCAN", "starting_structure": "a measured one from the Crystallography Open Database"}, "ground_state": {"method": "r²SCAN", "program": "dft", "energy_above_hull_meV_per_atom": 0, "magnetic_order": "antiferromagnetic", "kind_of_order_is_decided_in_this_method": false}, "notes_on_the_results": {"notes": ["The DFT code has no result, since this run didn't finish.", "The remaining notes are on the crystal's structure and ground state.", "The magnetic order is undecided, since the lowest states are too close to rank with confidence."]}, "run_times": {"this_calculation": ["r²SCAN single point with Bader charges, with its SCF unconverged (72 atoms, 72 k-points, spin-polarised): 38 min on 16 vCPUs (Intel Xeon).", "r²SCAN single point with Bader charges, unfinished (72 atoms, 72 k-points, spin-polarised): 5.0 h on 32 vCPUs (Intel Xeon).", "Together these used 170 vCPU-hours."]}}